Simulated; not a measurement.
{"formula": "BaSi2O5", "space_group": "C2/c", "property": "point defect", "of": {"defect": "O vacancy", "site": ["O", "4e", 0, 0.77, 0.25]}, "method": {"name": "HSE06 supercell at one k-point, with the atoms held where r²SCAN left them after a search in PBEsol, and corrected for its size", "program": "VASP 6.6.1, with our DFT code for the band gap and the permittivities, and pydefect 0.10.1 for the correction", "known_error": "Seven anion vacancies' levels were 0.5 eV from measured ones on average."}, "notes": ["Only the nearest neighbours are listed, so longer bonds may be left out.", "The remaining notes are on the crystal's structure and ground state.", "The gap in r²SCAN is typically 20 to 30% too narrow, by our tests."], "caution": "Some of these results are doubtful; see the notes after them.", "structure": {"cell": {"a": 23.231, "b": 4.657, "c": 13.655, "beta": 97.53}, "sites": [["Ba", "4a", 0, 0, 0], ["Ba", "8f", 0.1638, 0.4523, 0.4362], ["Si", "8f", 0.0664, 0.1069, 0.7711], ["Si", "8f", 0.1022, 0.4116, 0.1504], ["Si", "8f", 0.237, 0.3758, 0.1795], ["O", "4e", 0, 0.77, 0.25], ["O", "8f", 0.0705, 0.4665, 0.5498], ["O", "8f", 0.0693, 0.1217, 0.1807], ["O", "8f", 0.0864, 0.0064, 0.3789], ["O", "8f", 0.1077, 0.3792, 0.7476], ["O", "8f", 0.1687, 0.322, 0.1355], ["O", "8f", 0.2297, 0.0072, 0.9061], ["O", "8f", 0.2369, 0.4354, 0.7806]], "relaxed_in": "r²SCAN", "starting_structure": "a measured one from the Crystallography Open Database"}, "values": {"host_band_gap_eV": 6.57, "stable_charges": [2, 0], "further_charges_may_be_stable": true, "transition_levels": [{"charges": "+2/0", "above_valence_band_eV": 3.75, "below_conduction_band_eV": 2.83}]}, "ground_state": {"method": "r²SCAN", "program": "our DFT code", "energy_above_hull_meV_per_atom": 0, "magnetic_order": "none"}, "notes_on_the_results": {"notes": ["Charges from +2 to 0 were calculated, in a supercell of 96 atoms whose images lie 9.3 Å apart. There, at one mean-value k-point, away from Γ, VASP relaxed ten defect structures with PBEsol, and then, with r²SCAN, the best at each charge that the defect held. A relaxation stops, often at its first step in the second functional, once it is predicted to gain under 4 meV more in the first or 8 meV in the second, and that gain is counted. One that runs out of steps may have up to 50 meV left. The size correction (after Kumagai and Oba) uses a static permittivity of 6.7 to 9.2 by axis. Of three sites it is on the one that is lowest at a charge of +2, by 0.73 and 3.87 eV in PBEsol. Its other charges were started only there, and on another site its levels may differ. Of the eight sites that O has, only three were calculated.", "VASP then ran HSE06 on four of the defect's structures and on the perfect cell, with the atoms held. Those are the states that were stable in r²SCAN or might become so, and the hybrid hasn't tested any other charge. The valence-band top is the perfect cell's highest level, moved by r²SCAN's step from its k-point to the true top, and the gap of 6.6 eV is HSE06's by our DFT code.", "As the Fermi level rises through the gap, the defect's charge goes from +2 to 0. (+2/0) lies 3.75 eV above the valence-band top and 2.83 eV below the conduction-band bottom. It takes more than one electron at once (negative U), and there the charge +1 lies 1.70 eV higher. No negative state was found to be stable in the gap.", "Counting from the valence-band top, the study from r²SCAN's energies, in the same gap, has (+2/0) at 3.69 eV.", "At a charge of +2, one Si atom nearby moves 1.4 Å away from the site, and then has 4 O at 1.57 to 1.72 Å, while one other Si atom moves 1.2 Å away from the site. At a charge of 0, its 2 nearest Si (at first 1.64 Å away) move about 0.25 Å inwards.", "No run was made at a negative charge, since the search stops where PBEsol shows no level of the defect's own for more electrons, so such a state isn't ruled out.", "HSE06 often makes so wide a gap too narrow, by a few tenths of an eV or, in the widest, by over 2 eV, so levels may lie further from one edge or both than is given, and one just inside the true gap may be missed.", "Another form of this crystal is 5 meV per atom lower, so this one may be unstable to a distortion that this supercell can't hold."]}, "run_times": {"this_property": ["Our DFT code, r²SCAN single point (48 atoms, 15 k-points): 13 s on 16 vCPUs (AMD EPYC).", "Our DFT code, HSE06 single point (48 atoms, 10 k-points): 2.6 min on 32 vCPUs (AMD EPYC).", "Our DFT code, r²SCAN single point with band energies (48 atoms, 48 k-points, bands at 4 k-points): 21 s on 16 vCPUs (AMD EPYC).", "Our DFT code, r²SCAN DFPT Γ-point phonons, permittivity and Born charges with their ground state (48 atoms, 15 k-points, further k-points of its own for the field's response): 2.3 min on 16 vCPUs (AMD EPYC).", "pydefect, finite-size charge corrections, 16 runs: 2 to 5 s each on 4 vCPUs, summing to 44 s.", "Its runs, timed or not, include those on the perfect crystal, and the semilocal search for the defect's structures."]}}